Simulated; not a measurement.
{"formula": "InSe", "space_group": "P6_3/mmc", "property": "barrier to an ion's migration", "of": {"ion": "Se", "charge": -2, "mechanism": "vacancy", "path": "the easiest"}, "method": {"name": "r²SCAN+rVV10 in a supercell, on paths from nudged elastic bands in the learned potential PET-OMat", "program": "The DFT code, with UPET 0.3.1 and ASE 3.30 for the paths", "known_error": "For doubly charged ions in crystals without moments we have compared only four barriers with measurements, which plain r²SCAN missed by 0.1 to 0.3 eV, three of them too low."}, "notes": ["Within one search, any second potential only recalculates the energies, with no atom moved, and its figures aren't given here."], "caution": "Some of these results are doubtful; see the notes after them.", "structure": {"cell": {"a": 4.017, "c": 16.931}, "sites": [["In", "4f", "1/3", "2/3", 0.1677], ["Se", "4f", "1/3", "2/3", 0.5928]], "relaxed_in": "r²SCAN+rVV10", "starting_structure": "a calculated one from the Materials Project"}, "values": {"barrier_eV": null}, "ground_state": {"method": "r²SCAN+rVV10", "program": "dft", "energy_above_hull_meV_per_atom": 0, "magnetic_order": "none"}, "notes_on_the_results": {"notes": ["No barrier is given, since with the charge of Se as a simple ion, the vacancy's supercell has no gap left, so either that isn't its charge or the supercell is too small.", "The search ran in the learned potential PET-OMat, in a supercell of 72 atoms that repeats every 12.0 Å, with the crystal's lattice held. The vacancy is made by removing Se²⁻, against a uniform background charge.", "Energies are counted from the vacancy's lowest form, and the potential's values, with the same correction for the cell's size, are in brackets. Those come from structures that the potential relaxed and DFT didn't. The hop calculated in r²SCAN+rVV10 is one of 4.02 Å along a, with its saddle at 1.13 eV (1.38).", "The potential's own energies, on structures that it relaxed and DFT didn't, give 1.38 eV. Taken as they stand, DFT's give a path in the ab plane at 1.13 eV, which includes +0.10 eV for the cell's size, from structures that the potential relaxed and DFT didn't. That figure fails a check, so it may be far off, and doesn't count as a value.", "The remaining notes are on the crystal's structure and ground state.", "At its size, the gap in r²SCAN+rVV10 is typically 20 to 40% too narrow, by our tests, and can be under half the real one."]}, "run_times": {"this_property": ["The learned potential PET-MAD, relaxations and nudged elastic bands for a vacancy's hops (71 atoms, at least 3 paths, minima and saddles relaxed again with 215 atoms): 6.6 min on 16 vCPUs (AMD EPYC).", "The learned potential PET-OMat, relaxations and nudged elastic bands for a vacancy's hops (71 atoms, at least 4 paths, minima and saddles relaxed again with 215 atoms): 5.9 min on 16 vCPUs (AMD EPYC).", "The learned potential PET-OMat, finite-difference Hessian to precondition DFT's steps, 2 runs (71 atoms): 35 s each on 4 vCPUs (AMD EPYC).", "r²SCAN+rVV10 single point, 13 runs (71 atoms, 4 k-points, charged cell): 20 to 44 s each on 16 vCPUs (AMD EPYC), summing to 7.2 min.", "Together these used 5.3 vCPU-hours."]}}